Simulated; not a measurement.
{"formula": "WOCl4", "space_group": "I4", "property": "the electronic and static permittivities, Born charges and optical vibrations at Γ", "method": {"name": "the dielectric response, starting from the crystal as relaxed in B3LYP", "program": "our DFT code", "run_in": "B3LYP", "as_run": ["Our DFT code calculated the response to a field and the vibrations at Γ by perturbation theory in B3LYP, for the relaxed crystal."], "by_quantity": ["birefringence: B3LYP, of the electrons alone, at long wavelengths; in size", "refractive index: B3LYP, of the electrons alone, at long wavelengths"], "in_general": "Perturbation theory gives the electronic permittivity and, except in most magnets, the Born charges. Where it can't take the ground state's functional, another stands in. Harmonic vibrations give the ions' part. Against measurements, r²SCAN's electronic permittivity was typically 5% off (HSE06's 2%), at worst 31% high or 66% low, and the top frequency 3%. Across 120 crystals, r²SCAN's static permittivity was typically 4% off below 20, and 21% above. Our DFT code gives the electrons' response and force constants. A repeat uses VASP. Our own scripts take slopes where runs give only forces or Berry phases, impose symmetry and sum rules, find the modes, and apply Gonze and Lee's formulas."}, "notes": ["Our DFT code calculated the response to a field and the vibrations at Γ by perturbation theory in B3LYP, for the relaxed crystal."], "caution": "Some of these results are doubtful; see the notes after them.", "values": {"electronic_permittivity": 1.62, "static_permittivity": 1.8, "refractive_index": 1.273, "birefringence": 0.069, "lowest_optical_vibration_at_Γ_in_cm⁻¹": -1, "highest_vibration_at_Γ_without_the_longitudinal_shift_in_cm⁻¹": 890, "highest_vibration_at_Γ_with_the_longitudinal_shift_in_cm⁻¹": 934}, "structure": {"cell": {"a": 14.152, "c": 4.066}, "sites": [["W", "2a", 0, 0, 0], ["O", "2a", 0, 0, 0.4206], ["Cl", "8c", 0.0121, 0.8395, 0.9127]], "relaxed_in": "B3LYP", "starting_structure": "a measured one from the Crystallography Open Database"}, "notes_on_the_results": {"notes": ["Electronic permittivity ε∞, with the ions held: 1.56 in the plane of a and b and 1.74 along c, with a mean of 1.62. Well below the gap and above the vibrations, the mean gives a refractive index of 1.273, and the birefringence is 0.069, with the higher index for a field along c.", "Born charges in e, as means over directions: W +3.91 (principal values +3.30, +3.30 and +5.13), O −1.57 (principal values −4.07, −0.31 and −0.31), Cl −0.59 (principal values −1.25, −0.27 and −0.23). For a shift and a field along c they are +5.13, −4.07 and −0.26.", "Static permittivity, with the ions free and the cell held: 1.74 in the plane of a and b and 2.00 along c, with a mean of 1.83. Of the 0.21 that the ions add to the mean, 0.08 comes from the vibration at 374 cm⁻¹ (kinetic energy 75% Cl and 25% W), 0.06 from that at 890 cm⁻¹ (93% O) and 0.03 from that at 137 cm⁻¹ (84% Cl and 12% W). No mean frequency of the polar vibrations is given, since the lowest vibration came out imaginary.", "Optical vibrations at Γ, without the longitudinal shift, in cm⁻¹: 1i, 96, 113* (×2), 137* (×2), 173*, 208, 319, 333* (×2), 374* (×2), 388*, 890*. Those marked * are infrared-active. The lowest one's kinetic energy is 100% Cl, and the highest one's 93% O. With the field that a long polar wave brings, the highest frequency in any direction is 934 cm⁻¹.", "The lowest frequency is too near zero to tell whether the crystal would distort, since for such a vibration a real one under 21 cm⁻¹ can't be told from an imaginary one."], "on_the_method": {"caveats": ["No mean frequency of the polar vibrations is given, since the lowest vibration came out imaginary.", "The lowest frequency is too near zero to tell whether the crystal would distort, since for such a vibration a real one under 21 cm⁻¹ can't be told from an imaginary one.", "Its layers, chains or molecules are all but unbound in this functional, so its volume probably depends on where the relaxation stopped."]}}, "run_times": {"this_calculation": ["Our DFT code, B3LYP DFPT Γ-point phonons with their ground state (6 atoms, 40 k-points): 40 min on 32 vCPUs (AMD EPYC).", "Our DFT code, B3LYP single point (6 atoms, 12 k-points): 9 s on 16 vCPUs (AMD EPYC).", "Our DFT code, B3LYP DFPT permittivity and Born charges with their ground state (6 atoms, 12 k-points): 3.9 min on 16 vCPUs (AMD EPYC).", "Together these used 23 vCPU-hours."]}}